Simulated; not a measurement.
{"formula": "Ba8PdN2", "space_group": "C2/m", "property": "magnetic ground state among collinear orders", "method": {"name": "r²SCAN+rVV10", "program": "dft", "known_error": "On metals with no moment on V to Ni or in an f shell in our tests, it told rightly whether a magnet has a net moment or is an antiferromagnet in 4 of 7, gave moments to 7 of 18 that have no magnetic order, and made weak magnets' moments several times too large. Its competing phases and elements may have used any of our builds. Put on one zero, their energies agreed within 0.13 meV per atom in nine of ten, but about one magnetic run in fifty ended in another state."}, "notes": ["r²SCAN+rVV10 can give a metal moments that are too large, or that the real one lacks, and can choose the wrong order."], "caution": "Some of these results are doubtful; see the notes after them.", "values": {"magnetic_order": "ferromagnetic", "kind_of_order_is_decided_in_this_method": false, "net_moment_μB_per_formula_unit": 0.42, "magnetisation_T": 0.009, "spin_polarisation_at_fermi_level_percent": -6, "list_of_orders": [{"order": "parallel spins", "energy_meV_per_magnetic_atom": 0}, {"order": "no moments", "energy_meV_per_magnetic_atom": 158}]}, "structure": {"cell": {"a": 14.414, "b": 10.537, "c": 7.31, "beta": 89.63}, "sites": [["Ba", "4i", 0.1735, 0, 0.2907], ["Ba", "4i", 0.3605, 0, 0.7289], ["Ba", "8j", 0.1141, 0.1879, 0.7595], ["Pd", "2a", 0, 0, 0], ["N", "4i", 0.1988, 0, 0.6285]], "relaxed_in": "r²SCAN+rVV10", "starting_structure": "a calculated one from the Alexandria database"}, "ground_state": {"method": "r²SCAN+rVV10", "program": "dft", "energy_above_hull_meV_per_atom": 51}, "notes_on_the_results": {"notes": ["By their coarse meshes of k-points, the list's energies can be several meV off.", "The polarisation is averaged over about 0.1 eV, and is negative since it favours the minority spin.", "The magnetic order is undecided, since no order with opposed spins was tried. The values are for parallel spins. The moment lies between the atoms.", "This is the lowest state found from two collinear starts. The list's distances and energies, per Pd, are from rougher runs with fewer k-points, on the structure relaxed from parallel spins. With the two compared states relaxed and with the full k-points, the best other state lies 136 meV per Pd higher. Most of the moment lies outside the spheres of the atoms that count as magnetic, so these energies aren't couplings between those atoms' spins."]}}